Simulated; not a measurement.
{"formula": "IrGe4", "space_group": "P3_121", "property": "shifts of the vibrations at Γ with pressure", "method": {"name": "harmonic modes at Γ, from force constants by perturbation theory in r²SCAN, in cells with 2% less and more volume, with the shape and atoms relaxed", "program": "The DFT code, with our own scripts for the modes and their slopes", "known_error": "In our only test on a metal, Sb, the slope was nearly twice the measured one, while in 14 insulators without moments, half of 62 measured slopes, all under 10 cm⁻¹ per GPa, were met within 0.4."}, "notes": ["A Grüneisen parameter is −d ln ν/d ln V, and a slope is that times the frequency over the bulk modulus, both at zero pressure and 0 K.", "In our tests, two codes' Grüneisen parameters differed by up to 0.15 for lines above 170 cm⁻¹, and mostly by up to 0.4 for those from 90 to 150, and none under 90 was compared. For a line near 90 cm⁻¹ that pressure softens fast, they were −5.9 and −4.4.", "In our tests on 20 non-magnetic metals in r²SCAN, 1.5 times the k-points along each axis changed the highest line's Grüneisen parameter by 3% or less in 18, and by 10 and 14% in the other two.", "The k-points can move a metal's low modes far: in our tests a denser mesh raised one by half in one metal, and made a large imaginary one real in another.", "The values leave out spin–orbit coupling."], "caution": "Some of these results are doubtful; see the notes after them.", "values": {"highest_mode_slope_cm-1_per_GPa": 2.5, "highest_mode_gruneisen_parameter": 1.18, "least_gruneisen_parameter_of_modes_from_50_cm-1": 0.8, "modes": [{"frequency_cm-1": 80, "symmetry": "A2", "allowed_in": "infrared", "gruneisen_parameter": 3.6, "slope_cm-1_per_GPa": 2.4, "kinetic_energy_and_motion": "Ge 88%"}, {"frequency_cm-1": 90, "symmetry": "E", "allowed_in": "Raman and infrared", "gruneisen_parameter": 1.2, "slope_cm-1_per_GPa": 0.9, "kinetic_energy_and_motion": "Ge 80%, Ir 20%"}, {"frequency_cm-1": 98, "symmetry": "A2", "allowed_in": "infrared", "gruneisen_parameter": 1.1, "slope_cm-1_per_GPa": 0.9, "kinetic_energy_and_motion": "Ge 81%, Ir 19%"}, {"frequency_cm-1": 100, "symmetry": "E", "allowed_in": "Raman and infrared", "gruneisen_parameter": 1.6, "slope_cm-1_per_GPa": 1.3, "kinetic_energy_and_motion": "Ge 82%, Ir 18%"}, {"frequency_cm-1": 100, "symmetry": "A1", "allowed_in": "Raman", "gruneisen_parameter": 1.8, "slope_cm-1_per_GPa": 1.4, "kinetic_energy_and_motion": "Ir 56%, Ge 44%"}, {"frequency_cm-1": 115, "symmetry": "E", "allowed_in": "Raman and infrared", "gruneisen_parameter": 0.8, "slope_cm-1_per_GPa": 0.7, "kinetic_energy_and_motion": "Ge 94%"}, {"frequency_cm-1": 117, "symmetry": "A2", "allowed_in": "infrared", "gruneisen_parameter": 0.8, "slope_cm-1_per_GPa": 0.7, "kinetic_energy_and_motion": "Ge 54%, Ir 46%"}, {"frequency_cm-1": 123, "symmetry": "E", "allowed_in": "Raman and infrared", "gruneisen_parameter": 1.3, "slope_cm-1_per_GPa": 1.3, "kinetic_energy_and_motion": "Ir 53%, Ge 47%"}, {"frequency_cm-1": 124, "symmetry": "A1", "allowed_in": "Raman", "gruneisen_parameter": 1.5, "slope_cm-1_per_GPa": 1.5, "kinetic_energy_and_motion": "Ge 98%"}, {"frequency_cm-1": 140, "symmetry": "A1", "allowed_in": "Raman", "gruneisen_parameter": 1.4, "slope_cm-1_per_GPa": 1.6, "kinetic_energy_and_motion": "Ge 100%; stretches Ge–Ge"}, {"frequency_cm-1": 143, "symmetry": "A2", "allowed_in": "infrared", "gruneisen_parameter": 1.7, "slope_cm-1_per_GPa": 2.0, "kinetic_energy_and_motion": "Ge 75%, Ir 25%"}, {"frequency_cm-1": 143, "symmetry": "E", "allowed_in": "Raman and infrared", "gruneisen_parameter": 1.4, "slope_cm-1_per_GPa": 1.7, "kinetic_energy_and_motion": "Ir 64%, Ge 36%"}, {"frequency_cm-1": 146, "symmetry": "E", "allowed_in": "Raman and infrared", "gruneisen_parameter": 1.8, "slope_cm-1_per_GPa": 2.1, "kinetic_energy_and_motion": "Ge 83%, Ir 17%"}, {"frequency_cm-1": 152, "symmetry": "E", "allowed_in": "Raman and infrared", "gruneisen_parameter": 1.6, "slope_cm-1_per_GPa": 2.0, "kinetic_energy_and_motion": "Ge 83%, Ir 17%; stretches Ir–Ge"}, {"frequency_cm-1": 161, "symmetry": "A2", "allowed_in": "infrared", "gruneisen_parameter": 1.6, "slope_cm-1_per_GPa": 2.1, "kinetic_energy_and_motion": "Ge 97%; stretches Ir–Ge"}, {"frequency_cm-1": 179, "symmetry": "A1", "allowed_in": "Raman", "gruneisen_parameter": 1.4, "slope_cm-1_per_GPa": 2.0, "kinetic_energy_and_motion": "Ge 83%, Ir 17%"}, {"frequency_cm-1": 184, "symmetry": "E", "allowed_in": "Raman and infrared", "gruneisen_parameter": 2.01, "slope_cm-1_per_GPa": 3.0, "kinetic_energy_and_motion": "Ge 89%; stretches Ir–Ge and Ge–Ge"}, {"frequency_cm-1": 187, "symmetry": "A2", "allowed_in": "infrared", "gruneisen_parameter": 1.86, "slope_cm-1_per_GPa": 2.8, "kinetic_energy_and_motion": "Ge 80%, Ir 20%; stretches Ir–Ge"}, {"frequency_cm-1": 198, "symmetry": "E", "allowed_in": "Raman and infrared", "gruneisen_parameter": 1.61, "slope_cm-1_per_GPa": 2.6, "kinetic_energy_and_motion": "Ge 86%; stretches Ge–Ge and Ir–Ge"}, {"frequency_cm-1": 208, "symmetry": "A1", "allowed_in": "Raman", "gruneisen_parameter": 1.66, "slope_cm-1_per_GPa": 2.8, "kinetic_energy_and_motion": "Ge 75%, Ir 25%; stretches Ir–Ge"}, {"frequency_cm-1": 210, "symmetry": "E", "allowed_in": "Raman and infrared", "gruneisen_parameter": 1.61, "slope_cm-1_per_GPa": 2.8, "kinetic_energy_and_motion": "Ge 95%; stretches Ge–Ge"}, {"frequency_cm-1": 215, "symmetry": "A2", "allowed_in": "infrared", "gruneisen_parameter": 2.2, "slope_cm-1_per_GPa": 3.9, "kinetic_energy_and_motion": "Ge 74%, Ir 26%; stretches Ir–Ge"}, {"frequency_cm-1": 218, "symmetry": "E", "allowed_in": "Raman and infrared", "gruneisen_parameter": 1.71, "slope_cm-1_per_GPa": 3.0, "kinetic_energy_and_motion": "Ge 80%, Ir 20%; stretches Ir–Ge"}, {"frequency_cm-1": 225, "symmetry": "E", "allowed_in": "Raman and infrared", "gruneisen_parameter": 1.7, "slope_cm-1_per_GPa": 3.1, "kinetic_energy_and_motion": "Ge 92%; stretches Ge–Ge and Ir–Ge"}, {"frequency_cm-1": 229, "symmetry": "A2", "allowed_in": "infrared", "gruneisen_parameter": 1.73, "slope_cm-1_per_GPa": 3.2, "kinetic_energy_and_motion": "Ge 91%; stretches Ge–Ge"}, {"frequency_cm-1": 236, "symmetry": "E", "allowed_in": "Raman and infrared", "gruneisen_parameter": 1.64, "slope_cm-1_per_GPa": 3.2, "kinetic_energy_and_motion": "Ge 93%; stretches Ge–Ge"}, {"frequency_cm-1": 240, "symmetry": "A1", "allowed_in": "Raman", "gruneisen_parameter": 1.61, "slope_cm-1_per_GPa": 3.1, "kinetic_energy_and_motion": "Ge 100%; stretches Ge–Ge"}, {"frequency_cm-1": 256, "symmetry": "E", "allowed_in": "Raman and infrared", "gruneisen_parameter": 1.18, "slope_cm-1_per_GPa": 2.5, "kinetic_energy_and_motion": "Ge 98%; stretches Ir–Ge and Ge–Ge"}], "bulk_modulus_GPa": 123, "percent_change_of_axes_for_1_percent_of_volume": {"a": 0.35, "c": 0.3}}, "structure": {"cell": {"a": 6.233, "c": 7.805}, "sites": [["Ir", "3a", 0.3172, 0, "1/3"], ["Ge", "3b", 0.0742, 0, "5/6"], ["Ge", "3b", 0.6156, 0, "5/6"], ["Ge", "6c", 0.2194, 0.4811, 0.9501]], "relaxed_in": "r²SCAN", "starting_structure": "a calculated one from the Materials Project"}, "ground_state": {"method": "r²SCAN", "program": "dft", "energy_above_hull_meV_per_atom": 38, "magnetic_order": "none"}, "notes_on_the_results": {"notes": ["If it's really a metal, free electrons largely hide the infrared lines.", "A separate calculation of its harmonic spectrum, by frozen waves, found no imaginary mode at its own wavevectors."]}, "run_times": {"this_property": ["r²SCAN relaxation in a fixed cell, 5 runs (15 atoms, 448 k-points): from 21 s (2 steps) to 44 s (5 steps) on 16 vCPUs (AMD EPYC), summing to 2.5 min.", "r²SCAN DFPT Γ-point phonons with their ground state, 3 runs (15 atoms, 448 k-points): 56 to 57 min each on 16 vCPUs (AMD EPYC), summing to 2.8 h.", "Together these used 46 vCPU-hours."]}}